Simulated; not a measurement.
{"formula": "Y3Mg4Ag4", "space_group": "Immm", "property": "relaxed structure and formation energy", "method": {"name": "r²SCAN", "program": "dft", "known_error": "On alloys and other crystals with few anions or none in our tests, it missed measured formation enthalpies by 0.05 eV per atom and volumes by 1.5% on average. Its competing phases and elements may have used any of our builds. Put on one zero, their energies agreed within 0.13 meV per atom in nine of ten, but about one magnetic run in fifty ended in another state."}, "notes": ["A learned potential took the relaxation's first steps, and DFT finished it. No distortion of lower symmetry was looked for, except any that an order of spins or orbitals brings, so the crystal may be unstable against one.", "The hull is built from a list of measured and predicted phases of these elements, in the same method. Most of those were relaxed by a learned potential and then loosely by DFT, which in a few left the potential's cell as it was.", "In our tests the cohesive energies of 22 transition metals missed by 0.4 eV per atom on average, and a compound carries its elements' errors in proportion.", "The states at the Fermi level are averaged over about 0.1 eV.", "A label such as Y1 counts that element's sites, in the structure's order.", "The formation energy is relative to hcp Y (ferromagnetic in r²SCAN, unlike the real metal; the moments lower that metal by about 40 meV per Y atom), hcp Mg and fcc Ag.", "Our list of phases has no other structure of this formula, so none was compared."], "values": {"formation_energy_eV_per_atom": -0.217, "energy_above_hull_meV_per_atom": 54, "cohesive_energy_eV_per_atom": 3.01, "band_gap_eV": 0.0, "states_at_fermi_level_per_eV_per_atom": 0.75, "unenhanced_sommerfeld_coefficient_mJ_per_K2_per_mol_of_atoms": 1.78, "density_g_per_cm3": 5.21, "volume_Å3_per_atom": 23.06, "magnetic_order": "none", "dimensions_of_bonding": 3, "is_polar": false, "nearest_neighbours_Å": {"Mg–Ag": 2.73, "Y–Ag": 3.05}, "neighbours": {"Y1": "6 Ag (4 at 3.21 and 2 at 3.67 Å) and 8 Mg at 3.67 Å", "Y2": "6 Ag (2 at 3.05 and 4 at 3.10 Å), 4 Mg at 3.35 Å and 1 Y at 3.52 Å", "Mg": "4 Ag (2 at 2.73, 1 at 2.81 and 1 at 2.92 Å), 3 Mg (1 at 3.14 and 2 at 3.30 Å) and 5 Y (2 at 3.35, 2 at 3.67 and 1 at 3.68 Å)", "Ag1": "2 Mg at 2.81 Å (141° apart), 6 Y (4 at 3.10 and 2 at 3.21 Å) and 1 Ag at 3.21 Å", "Ag2": "6 Mg (4 at 2.73 and 2 at 2.92 Å) and 3 Y (2 at 3.05 and 1 at 3.67 Å)"}, "lowest_mixture_of_other_formulas": [{"formula": "YMgAg", "space_group": "P-62m", "share_of_atoms": 0.818, "formation_energy_eV_per_atom": -0.284, "structure_is_from": "the Materials Project"}, {"formula": "MgAg", "space_group": "Pm-3m", "share_of_atoms": 0.182, "formation_energy_eV_per_atom": -0.211, "structure_is_from": "the Materials Project"}], "energy_above_that_mixture_meV_per_atom": 54}, "structure": {"cell": {"a": 3.976, "b": 8.238, "c": 15.487}, "sites": [["Y", "2a", 0, 0, 0], ["Y", "4j", 0.5, 0, 0.3863], ["Mg", "8l", 0, 0.3096, 0.3289], ["Ag", "4h", 0, 0.1948, 0.5], ["Ag", "4i", 0, 0, 0.2368]], "relaxed_in": "r²SCAN", "before_relaxation": {"source": "a calculated one from the Alexandria database", "space_group": "Immm", "cell": {"a": 4.017, "b": 8.183, "c": 15.659}, "sites": [["Y", "2a", 0, 0, 0], ["Y", "4j", 0.5, 0, 0.3861], ["Mg", "8l", 0, 0.3089, 0.3302], ["Ag", "4h", 0, 0.1956, 0.5], ["Ag", "4i", 0, 0, 0.2365]]}}, "notes_on_the_results": {"notes": ["No lower state came from starting with parallel or opposed spins."]}, "run_times": {"relaxation_and_ground_state": ["The learned potential PET-MAD, first guess at the structure, which DFT may not use (11 atoms): 11 s on 4 vCPUs (AMD EPYC).", "r²SCAN single point, 8 runs (11 atoms): from 7 s (135 k-points, light settings) to 25 s (135 k-points, spin-polarised, light settings) on 4 vCPUs, summing to 1.9 min.", "r²SCAN single point, 4 runs: from 14 s to 41 s (both of those: 22 atoms, 72 k-points, spin-polarised, light settings) on 16 vCPUs, summing to 1.7 min.", "r²SCAN relaxation, 2 runs (11 atoms): 16 s (160 k-points, 6 steps) and 35 s (384 k-points, 8 steps) on 16 vCPUs (Intel Xeon).", "r²SCAN single point with band energies (11 atoms, 192 k-points, bands at 193 k-points): 34 s on 16 vCPUs (Intel Xeon).", "Together these used 59 vCPU-minutes."]}}